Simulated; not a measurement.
{"formula": "Y5Rh2Te2", "space_group": "Cmce", "property": "electric field gradients and quadrupole couplings", "method": {"name": "r²SCAN+rVV10", "program": "dft", "known_error": "In our tests on 74 crystals, none a known magnet or with a U, 83 quadrupole couplings lay typically 10% from the measured ones, but small ones can be far off, and in four salts with nearly degenerate d orbitals Fe's Mössbauer splittings were mostly 1.6 to 3 times too large."}, "notes": ["The gradients are for atoms at rest. Vzz is the tensor's principal value of largest size. A site's number counts its element's sites in the structure's order.", "Spin–orbit coupling is left out, which can move the gradients at and beside Te. In our tests it moved some heavy elements' by next to nothing, and Bi's in Bi₂Se₃ by over half.", "The gradients are those of the magnetic state, whose order, uneven filling of the orbitals or slight distortion can give a site a gradient or an asymmetry that the structure's symmetry forbids. Where it makes a site's atoms differ, the largest is given."], "caution": "Some of these results are doubtful; see the notes after them.", "values": {"sites": {"Y1": {"Vzz_1e21_V_per_m2": 8.98, "asymmetry": 0.08}, "Y2": {"Vzz_1e21_V_per_m2": 2.36, "asymmetry": 0.72}, "Rh": {"Vzz_1e21_V_per_m2": 5.1, "asymmetry": 0.32, "Vzz_axis": "at 85° to its shortest bond (to Y)"}, "Te": {"Vzz_1e21_V_per_m2": 5.66, "asymmetry": 0.59}}}, "structure": {"cell": {"a": 15.581, "b": 7.74, "c": 7.7}, "sites": [["Y", "4a", 0, 0, 0], ["Y", "16g", 0.1184, 0.1604, 0.3412], ["Rh", "8f", 0, 0.1391, 0.6379], ["Te", "8d", 0.2091, 0, 0]], "relaxed_in": "r²SCAN+rVV10", "starting_structure": "a calculated one from the Alexandria database"}, "ground_state": {"method": "r²SCAN+rVV10", "program": "dft", "energy_above_hull_meV_per_atom": 16, "magnetic_order": "ferromagnetic", "kind_of_order_is_decided_in_this_method": false}, "notes_on_the_results": {"notes": ["By Löwdin's projections, Rh's d orbitals hold 8.43 electrons, and dxy + dx²−y² − (dxz + dyz)/2 − dz² is +0.01, with z along the axis of Vzz. These counts move charge from anions to cations, so they compare only between sites with like neighbours, and to about 0.03 electron. A positive imbalance makes Vzz more positive, but uneven p orbitals, which aren't counted, often outweigh it.", "At Y1, Y2 and Te, a coarser mesh of k-points may change the gradient by up to a quarter, or by 0.04 × 10²¹ V/m² where it is small.", "The remaining notes are on the crystal's structure and ground state.", "The magnetic order is undecided, since a rougher run with opposed spins, which are slight within the atomic spheres, ended near or below parallel spins and wasn't followed up. DFT often gives a metal weak moments that the real one lacks, so this one's may not be real."]}, "run_times": {"this_property": ["r²SCAN+rVV10 single point with electric field gradients, 2 runs (18 atoms, spin-polarised): 99 s (200 k-points) and 2.4 min (432 k-points) on 16 vCPUs (AMD EPYC).", "r²SCAN+rVV10 single point (18 atoms, 200 k-points, spin-polarised): 2.1 min on 16 vCPUs (AMD EPYC).", "Together these used 98 vCPU-minutes."]}}